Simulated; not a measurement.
{"formula": "Np(IO3)4", "space_group": "P4_2/n", "property": "lattice thermal conductivity", "of": {"temperature_K": 600}, "method": {"name": "the phonons' Boltzmann equation with three-phonon, four-phonon and isotope scattering but none by spins, and wave-like tunnelling between branches, on forces from r²SCAN+rVV10", "program": "The DFT code, phono3py 4.13 and FourPhonon 1.3, with our own scripts for the force constants", "known_error": "In our tests near 300 K, some in PBEsol, crystals that were too anharmonic for this method or had imaginary modes came out at 0.3 to 4 times the measured value."}, "notes": ["The forces are those of the ferromagnetic state that was calculated, at 0 K. Heat that the spins carry is left out, and so is their scattering of phonons. That scattering would lower the lattice's part, above all where the spins are disordered. In our test at 300 K, MnF₂, MnO and MnTe, and NiO and Fe₂O₃ with a U, came out at 0.7 to 1.4 times their measured conductivities, but Cr₂O₃ at 3.4 times.", "Np is taken as one isotope, and the defects that radioactive decay leaves in a real crystal, which lower its conductivity, are left out.", "Wavevectors q are in the reciprocal axes of the conventional cell.", "The vibrations are calculated without spin–orbit coupling, which can shift them with such heavy atoms.", "We haven't tested the vibrations of any compound of Np, Pu, Am or Cm against measurement.", "The remaining notes are on the crystal's structure and ground state.", "A partly filled 5f shell has several states in r²SCAN, and a calculation can end in one that is up to 0.1 eV per atom above the lowest, with another gap and another ranking of the magnetic orders.", "The ground state's moments on neptunium are the spins alone, without the orbital moments that spin–orbit coupling brings. The real moments on neptunium, and their order, may be quite different, or they may vanish.", "r²SCAN puts the filled 5f levels of neptunium too high and the empty ones too low, so the real gap may be much wider than r²SCAN's, as it was by 1.5 to 2 eV in our tests of three dioxides.", "With spin–orbit coupling a gap in r²SCAN+rVV10 is usually too narrow, so it needn't be nearer the real one than the gap without.", "r²SCAN+rVV10 can choose the wrong magnetic order, or give one to a crystal that really has none."], "caution": "Some of these results are doubtful; see the notes after them.", "values": {"conductivity_W_per_m_K": null}, "structure": {"origin_choice": 2, "cell": {"a": 9.771, "c": 5.297}, "sites": [["Np", "2a", 0.25, 0.25, 0.25], ["I", "8g", 0.0289, 0.7488, 0.22], ["O", "8g", 0.0565, 0.3352, 0.0436], ["O", "8g", 0.0922, 0.326, 0.5514], ["O", "8g", 0.1259, 0.8356, 0.7545]], "relaxed_in": "r²SCAN+rVV10", "starting_structure": "a measured one from the Crystallography Open Database"}, "ground_state": {"method": "r²SCAN+rVV10", "program": "dft", "energy_above_hull_meV_per_atom": 6, "magnetic_order": "ferromagnetic", "kind_of_order_is_decided_in_this_method": false}, "notes_on_the_results": {"notes": ["The conductivity isn't settled, since at 600 K the calculated widths of its phonons are on average 12.1% of their frequencies, and we trust this perturbation theory only up to 8%. The fitted force constants give no imaginary phonon.", "Much of the heat would pass by tunnelling between modes, which this method overestimates in a crystal of weakly bound layers, chains or molecules. The solution itself came to 0.79 W/(m K), as a mean over directions. That and the figures below may be far off, and count as no values. In our tests, crystals that were too anharmonic mostly came out at 0.4 to 0.9 times their measured conductivities, but CuI at 4 times. The force constants were fitted to the forces in 42 randomly displaced supercells, with Born charges found by perturbation theory with PBEsol+U, on the crystal as relaxed in that, with a U of 4 eV on Np.", "By direction, the solution came to 0.68 W/(m K) in the plane of a and b, and 0.99 along c. The lowest isn't settled, since much of it is tunnelling between modes, which this method overestimates across weakly bound layers or chains.", "The heat capacity is 2.57 MJ/(m³ K). In displacements as large as classical thermal motion's, the cubic forces are 21% of the harmonic ones. The strongest bonds set that figure, which says little of a loosely held atom. Over all the modes, most of which carry little heat, the phonons' widths are on average 12.1% of their frequencies. Four-phonon collisions make 20% of the scattering of those that carry the heat.", "Half of the heat is carried by phonons below 99 cm⁻¹, and nine tenths below 685, in a spectrum that reaches 831 and whose widest gap runs from 444 to 665. Half is carried by free paths of over 0.57 nm, in modes that hold 7.3% of the heat capacity. Half is carried by phonons that are faster than 1.5 km/s, and half by those that live longer than 0.38 ps. These medians follow whichever modes still carry the heat, so more scattering can raise them.", "By frequency, in steps of 100 cm⁻¹ from zero, the shares of the heat are 50, 16, 14, 5, 3, 0, 4 and 7%, with 1% above 800. By branch, counted from the lowest at each wavevector, the first 6 carry 4, 8, 5, 10, 6 and 3%, and the other 96 together 64%.", "These are the 8 modes with the largest shares of the heat on this mesh of 175 wavevectors, each with its number of equivalent wavevectors, its frequency, speed and lifetime, and their joint share: branch 4 at q = (1/5, 0, 1/7), ×8, 41 cm⁻¹, 3.8 km/s, 0.60 ps, 2.8%; branch 2 at q = (1/5, 0, 1/7), ×8, 19 cm⁻¹, 2.1 km/s, 1.6 ps, 2.2%; branch 4 at q = (0, 0, 1/7), ×2, 40 cm⁻¹, 4.0 km/s, 1.3 ps, 2.0%; branch 2 at q = (1/5, 1/5, 1/7), ×8, 27 cm⁻¹, 2.3 km/s, 1.2 ps, 1.5%; branch 2 at q = (2/5, 0, 1/7), ×8, 31 cm⁻¹, 1.7 km/s, 2.1 ps, 1.2%; branch 1 at q = (1/5, 0, 1/7), ×8, 15 cm⁻¹, 1.7 km/s, 0.95 ps, 1.0%; branch 5 at q = (1/5, 2/5, 0), ×4, 45 cm⁻¹, 2.5 km/s, 1.5 ps, 1.0%; branch 4 at q = (1/5, 1/5, 1/7), ×8, 41 cm⁻¹, 2.5 km/s, 0.50 ps, 0.9%. The modes nearest Γ also stand for the longer waves that the mesh misses, so their shares, and those of the lowest frequencies, depend on the mesh. The four-phonon rates are sampled at random, so the lifetime and share of a mode that is scattered mostly that way can be far off.", "It would be 8% higher without four-phonon scattering, the same with one isotope of each element, and 2% lower by relaxation times, which treat every collision as resisting the flow. Tunnelling between modes gives 70% of it, or 0.55 W/(m K), which is left out of the shares of the heat above. In grains of 100 nm, whose walls scatter every phonon, it is 0.78 W/(m K), or 99% as much. That includes 0.55 W/(m K) of tunnelling, which was calculated again with the walls' scattering added to the modes' widths. Of the heat in those grains, tunnelling aside, half is carried below 101 cm⁻¹ and nine tenths below 686, and the lowest three branches carry 17%. Tunnelling isn't calculated again for the mean values without four-phonon scattering and with one isotope of each element, but is held at 0.55 W/(m K).", "By the fitted force constants, the lowest optical mode at Γ is 16 cm⁻¹, moving the atoms mostly along c, with 56% of its kinetic energy on I, 28% on Np and 16% on O; and the lowest mode of the waves that double the cell, at M, is 8 cm⁻¹, moving the atoms mostly along c, with 55% of its kinetic energy on I, 26% on Np and 19% on O. Under 40 cm⁻¹ the fit can be off by tens of cm⁻¹, and can hide a weak instability. A mode can be low because its atoms are heavy, so these shares needn't show which atom is held most loosely.", "At 600 K its phonons are strongly damped. Heat then also shifts their frequencies, which is left out, and can change the value by a third or more.", "Its harmonic spectrum, by frozen waves, leaves it unsettled whether any mode is imaginary. The lowest came out at 4i cm⁻¹ at q = (1/3, 1/3, 0).", "The remaining notes are on the crystal's structure and ground state.", "The magnetic order is undecided, since the lowest states are too close to rank with confidence.", "The ground state's band edges weren't searched for again with spin–orbit coupling, so its gap with that may be too wide."]}, "run_times": {"this_property": ["Drawing of randomly displaced supercells: 2 s on 4 vCPUs (AMD EPYC).", "r²SCAN+rVV10 single point, with its SCF unconverged, 6 runs (spin-polarised): from 12 min (102 atoms, 6 k-points) to 4.4 h (170 atoms, 9 k-points) on 16 vCPUs, summing to 6.6 h.", "r²SCAN+rVV10 single point, with its SCF unconverged (170 atoms, 2×2×2 k-mesh, spin-polarised): 80 min on 32 vCPUs (Intel Xeon).", "r²SCAN+rVV10 single point, 9 runs (spin-polarised): from 15 min (136 atoms, 4 k-points) to 4.4 h (170 atoms, 9 k-points) on 32 vCPUs, summing to 11 h.", "r²SCAN+rVV10 single point, 39 runs (spin-polarised): from 7.6 min (136 atoms, 4 k-points) to 2.7 h (170 atoms, 9 k-points) on 16 vCPUs, summing to 23 h.", "r²SCAN+rVV10 single point, out of memory (170 atoms, 2×2×2 k-mesh, spin-polarised): 1 s on 32 vCPUs (Intel Xeon).", "PBEsol+U single point, 2 runs (34 atoms, 24 k-points, spin-polarised): 49 s to 1.8 min each on 4 vCPUs (Intel Xeon).", "PBEsol+U search for the lowest filling of the orbitals (34 atoms, 8 k-points, spin-polarised, light settings): 4.8 min on 4 vCPUs (Intel Xeon).", "PBEsol+U relaxation, 2 runs (34 atoms, spin-polarised): 72 s (72 k-points, 2 steps) and 99 s (24 k-points, 13 steps) on 16 vCPUs.", "PBEsol+U single point with band energies, 3 runs (34 atoms, 72 k-points, spin-polarised): from 24 s (bands at 19 k-points) to 65 s (bands at 10 k-points) on 16 vCPUs, summing to 2.1 min.", "PBEsol+U DFPT permittivity and Born charges with their ground state (34 atoms, 45 k-points, 96-point k-mesh for the field's response in a reduced basis, spin-polarised): 5.7 min on 32 vCPUs (Intel Xeon).", "phono3py and FourPhonon, phonon Boltzmann transport with three-phonon scattering and randomly sampled four-phonon processes, after a fit of force constants to given forces (34 atoms, 175 three-phonon q-points): 6.5 min on 16 vCPUs (Intel Xeon).", "Together these used 877 vCPU-hours."]}}